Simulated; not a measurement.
{"series": "XPS shifts: oxygen vacancies in amorphous In–Ga–Zn oxides with In:Ga = 1:2", "what_changes": "Zn's share of the cations, and the rate of cooling where the members' names differ in it", "about": "These values are gathered from the members' own records, and the series may have further members that aren't given here. A pair of members is compared in the methods that have both. The methods disagree on it if two put it in opposite orders, each by more than any stated margin, and it's otherwise too close to tell if one is within that margin. Signs are counted likewise. A percentage is null where the mean size is within the margin. Agreement between methods doesn't show that they're right.", "quantities": [{"quantity": "the mean over a film of the Ga 2p shift of a metal with a share of the trapped electrons at charge 0, with the hole, in eV", "methods_and_checks": ["Plane-wave PAW DFT in VASP 6.6.1, with the potentials In_d, Ga_d_GW, Zn, O and H, at 450 eV, in a periodic amorphous cell of about 72 metal atoms, made self-consistent at the one k-point (¼, ¼, ¼). Each run begins with a rough one in PBEsol, which in a charged cell gives a BRMIX warning, as it starts from neutral atoms. Every run is a single point at a structure that r²SCAN relaxed in our DFT code, in a cell that a learned potential had quenched. A defect's structure is a minimum from a search about one site. It needn't be the lowest there, nor its charge the stable one. The cell has one defect for about 100 O, and a uniform background cancels any charge. Its O are matched to the perfect film's by the least movement, which also names any vacant site, and a distance from the defect is from the nearest of that site and its H. r²SCAN and LAK are meta-GGAs, and HSE06 is a screened hybrid. A shift is a core electron's binding energy, as XPS sees it, less its element's mean in the perfect cell. An initial-state shift has no hole, and is that of the depth of r²SCAN's 1s level, for the metals too. A shift with the hole comes from the cost in total energy of taking an electron from one atom's O 1s, In 3d, Ga 2p or Zn 2p shell and out of the cell, while the valence electrons relax, without spin, and the atoms and the other core electrons are held. That cost less the 1s level's depth is set against its mean over eight O, or two atoms of that metal, drawn at random from the perfect cell, and the difference is added to the initial-state shift. A defect's cell is aligned with the perfect one on the levels of the half of the atoms that lie furthest from the defect. The atoms described are any hydroxyl's O, the nearest metal to any H on metal and, where electrons are trapped, the nearby metal or pair of metals whose spheres gain most s electrons in r²SCAN. Beside an H, those must also match the metals that hold the electrons in our DFT code. If that leaves no O or no metal, the most changed one is added, which is that within 4 Å whose 1s level the defect moves most, up or down. In, Ga and Zn count as bonded to O within 2.65, 2.35 and 2.5 Å, and to H within 2.45, 2.2 and 2.25, and H to O within 1.3. An initial-state shift can have the wrong sign beside a defect: in our first 450 or so defects, r²SCAN's hole added 0.4 to 1.0 eV at a hydroxyl, and took 0.3 to 1.0 eV from a metal with trapped electrons, 0.2 ± 0.1 from a hydride's metal and 0.1 ± 0.2 from an O beside a vacancy. Beside a charged defect that was alone, with no free carriers, the shifts would be roughly 0.2 eV higher for each positive charge and lower for each negative one, which can be 100% of them, and that isn't added. The few drawn atoms leave the zero of the shifts with a hole unsure by about 0.04 eV, or 8% of a shift of 0.5 eV. In five defects' cells, a cutoff of 600 eV or four k-points moved r²SCAN's shifts by at most 0.01 eV, or 2% of their mean size. Between gases, such shifts were within about 5% of those of PySCF with all electrons, though each metal had only two or three gases. No larger cell was tried, and no second code has repeated a film. Against hydroxyls' measured O 1s shifts in eight crystalline hydroxides and oxyhydroxides, r²SCAN's were 14% (0.16 eV) off on average, mostly too small, which passes our bar of 25%. LAK's and HSE06's were 12% off. In amorphous InGaZnO₄, ZnGa₂O₄ and ZnAl₂O₄, seven separations of O 1s from a metal's line, less the same in that metal's own oxide, were 92% (0.23 eV) off in r²SCAN, which misses that bar, though the sources themselves scatter by 0.1 to 0.3 eV. The shifts of metal–metal bonds in GaSe and InSe had the right sign and were 33% too small, but are too few for a test. No shift at a vacancy or a hydride was checked. Sites with no such form, which can be most of them, give no value. Two sites that lead to one form count once, and a quantity is over those that have it in all its methods. The methods share their atoms, so they can agree on a difference that is only the sample's scatter."], "members": [{"member": "In:Ga:Zn = 1:2:0, cooled at 10 K/ps", "note": "Over 38 values, with a standard error of about 0.04. In 5, the form leaves a lasting rearrangement of the film. In 1, the form is shallow in r²SCAN, and may ionise in a larger cell.", "r²SCAN": -0.38, "LAK": -0.4, "HSE06": -0.4}, {"member": "In:Ga:Zn = 1:2:1, cooled at 10 K/ps", "note": "Over 38 values, with a standard error of about 0.04. In 7, the form leaves a lasting rearrangement of the film.", "r²SCAN": -0.32, "LAK": -0.35, "HSE06": -0.35}], "agreement": {"margin": 0.06, "all methods": {"on_each_member's_sign": {"agree": 2, "disagree": 0}, "on_each_pair's_order": {"agree": 0, "disagree": 0, "too_close_to_tell": 1}}, "LAK against r²SCAN": {"on_each_member's_sign": {"agree": 2, "disagree": 0}, "on_each_pair's_order": {"agree": 0, "disagree": 0, "too_close_to_tell": 1}, "mean_difference": -0.025, "mean_absolute_difference_as_percent_of_the_mean_size": 7.1, "mean_absolute_difference_in_changes_between_members_as_percent_of_their_mean_size": null}, "HSE06 against r²SCAN": {"on_each_member's_sign": {"agree": 2, "disagree": 0}, "on_each_pair's_order": {"agree": 0, "disagree": 0, "too_close_to_tell": 1}, "mean_difference": -0.025, "mean_absolute_difference_as_percent_of_the_mean_size": 7.1, "mean_absolute_difference_in_changes_between_members_as_percent_of_their_mean_size": null}}}, {"quantity": "the mean over a film of the Ga 2p shift of the most changed metal within 4 Å at charge +2, with the hole, in eV", "methods_and_checks": ["Plane-wave PAW DFT in VASP 6.6.1, with the potentials In_d, Ga_d_GW, Zn, O and H, at 450 eV, in a periodic amorphous cell of about 72 metal atoms, made self-consistent at the one k-point (¼, ¼, ¼). Each run begins with a rough one in PBEsol, which in a charged cell gives a BRMIX warning, as it starts from neutral atoms. Every run is a single point at a structure that r²SCAN relaxed in our DFT code, in a cell that a learned potential had quenched. A defect's structure is a minimum from a search about one site. It needn't be the lowest there, nor its charge the stable one. The cell has one defect for about 100 O, and a uniform background cancels any charge. Its O are matched to the perfect film's by the least movement, which also names any vacant site, and a distance from the defect is from the nearest of that site and its H. r²SCAN and LAK are meta-GGAs, and HSE06 is a screened hybrid. A shift is a core electron's binding energy, as XPS sees it, less its element's mean in the perfect cell. An initial-state shift has no hole, and is that of the depth of r²SCAN's 1s level, for the metals too. A shift with the hole comes from the cost in total energy of taking an electron from one atom's O 1s, In 3d, Ga 2p or Zn 2p shell and out of the cell, while the valence electrons relax, without spin, and the atoms and the other core electrons are held. That cost less the 1s level's depth is set against its mean over eight O, or two atoms of that metal, drawn at random from the perfect cell, and the difference is added to the initial-state shift. A defect's cell is aligned with the perfect one on the levels of the half of the atoms that lie furthest from the defect. The atoms described are any hydroxyl's O, the nearest metal to any H on metal and, where electrons are trapped, the nearby metal or pair of metals whose spheres gain most s electrons in r²SCAN. Beside an H, those must also match the metals that hold the electrons in our DFT code. If that leaves no O or no metal, the most changed one is added, which is that within 4 Å whose 1s level the defect moves most, up or down. In, Ga and Zn count as bonded to O within 2.65, 2.35 and 2.5 Å, and to H within 2.45, 2.2 and 2.25, and H to O within 1.3. An initial-state shift can have the wrong sign beside a defect: in our first 450 or so defects, r²SCAN's hole added 0.4 to 1.0 eV at a hydroxyl, and took 0.3 to 1.0 eV from a metal with trapped electrons, 0.2 ± 0.1 from a hydride's metal and 0.1 ± 0.2 from an O beside a vacancy. Beside a charged defect that was alone, with no free carriers, the shifts would be roughly 0.2 eV higher for each positive charge and lower for each negative one, which can be 100% of them, and that isn't added. The few drawn atoms leave the zero of the shifts with a hole unsure by about 0.04 eV, or 8% of a shift of 0.5 eV. In five defects' cells, a cutoff of 600 eV or four k-points moved r²SCAN's shifts by at most 0.01 eV, or 2% of their mean size. Between gases, such shifts were within about 5% of those of PySCF with all electrons, though each metal had only two or three gases. No larger cell was tried, and no second code has repeated a film. Against hydroxyls' measured O 1s shifts in eight crystalline hydroxides and oxyhydroxides, r²SCAN's were 14% (0.16 eV) off on average, mostly too small, which passes our bar of 25%. LAK's and HSE06's were 12% off. In amorphous InGaZnO₄, ZnGa₂O₄ and ZnAl₂O₄, seven separations of O 1s from a metal's line, less the same in that metal's own oxide, were 92% (0.23 eV) off in r²SCAN, which misses that bar, though the sources themselves scatter by 0.1 to 0.3 eV. The shifts of metal–metal bonds in GaSe and InSe had the right sign and were 33% too small, but are too few for a test. No shift at a vacancy or a hydride was checked. Sites with no such form, which can be most of them, give no value. Two sites that lead to one form count once, and a quantity is over those that have it in all its methods. The methods share their atoms, so they can agree on a difference that is only the sample's scatter."], "members": [{"member": "In:Ga:Zn = 1:2:0, cooled at 10 K/ps", "note": "Over 21 values, with a standard error of about 0.09. In 8, the form leaves a lasting rearrangement of the film. In 8, the form lies over another that a wider search found at its site.", "r²SCAN": 0.43, "LAK": 0.43, "HSE06": 0.46}, {"member": "In:Ga:Zn = 1:2:1, cooled at 10 K/ps", "note": "Over 16 values, with a standard error of about 0.08. In 6, the form leaves a lasting rearrangement of the film. In 2, the form lies over another that a wider search found at its site. In 1, the form relaxes to another structure in HSE06.", "r²SCAN": 0.58, "LAK": 0.59, "HSE06": 0.63}], "agreement": {"margin": 0.12, "all methods": {"on_each_member's_sign": {"agree": 2, "disagree": 0}, "on_each_pair's_order": {"agree": 1, "disagree": 0}}, "LAK against r²SCAN": {"on_each_member's_sign": {"agree": 2, "disagree": 0}, "on_each_pair's_order": {"agree": 1, "disagree": 0}, "mean_difference": 0.005, "mean_absolute_difference_as_percent_of_the_mean_size": 1.0, "mean_absolute_difference_in_changes_between_members_as_percent_of_their_mean_size": 6.7}, "HSE06 against r²SCAN": {"on_each_member's_sign": {"agree": 2, "disagree": 0}, "on_each_pair's_order": {"agree": 1, "disagree": 0}, "mean_difference": 0.04, "mean_absolute_difference_as_percent_of_the_mean_size": 7.9, "mean_absolute_difference_in_changes_between_members_as_percent_of_their_mean_size": 13.3}}}, {"quantity": "the mean over a film of the In 3d shift of a metal with a share of the trapped electrons at charge 0, with the hole, in eV", "methods_and_checks": ["Plane-wave PAW DFT in VASP 6.6.1, with the potentials In_d, Ga_d_GW, Zn, O and H, at 450 eV, in a periodic amorphous cell of about 72 metal atoms, made self-consistent at the one k-point (¼, ¼, ¼). Each run begins with a rough one in PBEsol, which in a charged cell gives a BRMIX warning, as it starts from neutral atoms. Every run is a single point at a structure that r²SCAN relaxed in our DFT code, in a cell that a learned potential had quenched. A defect's structure is a minimum from a search about one site. It needn't be the lowest there, nor its charge the stable one. The cell has one defect for about 100 O, and a uniform background cancels any charge. Its O are matched to the perfect film's by the least movement, which also names any vacant site, and a distance from the defect is from the nearest of that site and its H. r²SCAN and LAK are meta-GGAs, and HSE06 is a screened hybrid. A shift is a core electron's binding energy, as XPS sees it, less its element's mean in the perfect cell. An initial-state shift has no hole, and is that of the depth of r²SCAN's 1s level, for the metals too. A shift with the hole comes from the cost in total energy of taking an electron from one atom's O 1s, In 3d, Ga 2p or Zn 2p shell and out of the cell, while the valence electrons relax, without spin, and the atoms and the other core electrons are held. That cost less the 1s level's depth is set against its mean over eight O, or two atoms of that metal, drawn at random from the perfect cell, and the difference is added to the initial-state shift. A defect's cell is aligned with the perfect one on the levels of the half of the atoms that lie furthest from the defect. The atoms described are any hydroxyl's O, the nearest metal to any H on metal and, where electrons are trapped, the nearby metal or pair of metals whose spheres gain most s electrons in r²SCAN. Beside an H, those must also match the metals that hold the electrons in our DFT code. If that leaves no O or no metal, the most changed one is added, which is that within 4 Å whose 1s level the defect moves most, up or down. In, Ga and Zn count as bonded to O within 2.65, 2.35 and 2.5 Å, and to H within 2.45, 2.2 and 2.25, and H to O within 1.3. An initial-state shift can have the wrong sign beside a defect: in our first 450 or so defects, r²SCAN's hole added 0.4 to 1.0 eV at a hydroxyl, and took 0.3 to 1.0 eV from a metal with trapped electrons, 0.2 ± 0.1 from a hydride's metal and 0.1 ± 0.2 from an O beside a vacancy. Beside a charged defect that was alone, with no free carriers, the shifts would be roughly 0.2 eV higher for each positive charge and lower for each negative one, which can be 100% of them, and that isn't added. The few drawn atoms leave the zero of the shifts with a hole unsure by about 0.04 eV, or 8% of a shift of 0.5 eV. In five defects' cells, a cutoff of 600 eV or four k-points moved r²SCAN's shifts by at most 0.01 eV, or 2% of their mean size. Between gases, such shifts were within about 5% of those of PySCF with all electrons, though each metal had only two or three gases. No larger cell was tried, and no second code has repeated a film. Against hydroxyls' measured O 1s shifts in eight crystalline hydroxides and oxyhydroxides, r²SCAN's were 14% (0.16 eV) off on average, mostly too small, which passes our bar of 25%. LAK's and HSE06's were 12% off. In amorphous InGaZnO₄, ZnGa₂O₄ and ZnAl₂O₄, seven separations of O 1s from a metal's line, less the same in that metal's own oxide, were 92% (0.23 eV) off in r²SCAN, which misses that bar, though the sources themselves scatter by 0.1 to 0.3 eV. The shifts of metal–metal bonds in GaSe and InSe had the right sign and were 33% too small, but are too few for a test. No shift at a vacancy or a hydride was checked. Sites with no such form, which can be most of them, give no value. Two sites that lead to one form count once, and a quantity is over those that have it in all its methods. The methods share their atoms, so they can agree on a difference that is only the sample's scatter."], "members": [{"member": "In:Ga:Zn = 1:2:0, cooled at 10 K/ps", "note": "Over 25 values, with a standard error of about 0.07. In 2, the form leaves a lasting rearrangement of the film. In 1, the form is shallow in r²SCAN, and may ionise in a larger cell.", "r²SCAN": -0.32, "LAK": -0.33, "HSE06": -0.36}, {"member": "In:Ga:Zn = 1:2:1, cooled at 10 K/ps", "note": "Over 17 values, with a standard error of about 0.08. In 5, the form leaves a lasting rearrangement of the film.", "r²SCAN": -0.34, "LAK": -0.34, "HSE06": -0.39}], "agreement": {"margin": 0.12, "all methods": {"on_each_member's_sign": {"agree": 2, "disagree": 0}, "on_each_pair's_order": {"agree": 0, "disagree": 0, "too_close_to_tell": 1}}, "LAK against r²SCAN": {"on_each_member's_sign": {"agree": 2, "disagree": 0}, "on_each_pair's_order": {"agree": 0, "disagree": 0, "too_close_to_tell": 1}, "mean_difference": -0.005, "mean_absolute_difference_as_percent_of_the_mean_size": 1.5, "mean_absolute_difference_in_changes_between_members_as_percent_of_their_mean_size": null}, "HSE06 against r²SCAN": {"on_each_member's_sign": {"agree": 2, "disagree": 0}, "on_each_pair's_order": {"agree": 0, "disagree": 0, "too_close_to_tell": 1}, "mean_difference": -0.045, "mean_absolute_difference_as_percent_of_the_mean_size": 13.6, "mean_absolute_difference_in_changes_between_members_as_percent_of_their_mean_size": null}}}, {"quantity": "the mean over a film of the In 3d shift of the most changed metal within 4 Å at charge +2, with the hole, in eV", "methods_and_checks": ["Plane-wave PAW DFT in VASP 6.6.1, with the potentials In_d, Ga_d_GW, Zn, O and H, at 450 eV, in a periodic amorphous cell of about 72 metal atoms, made self-consistent at the one k-point (¼, ¼, ¼). Each run begins with a rough one in PBEsol, which in a charged cell gives a BRMIX warning, as it starts from neutral atoms. Every run is a single point at a structure that r²SCAN relaxed in our DFT code, in a cell that a learned potential had quenched. A defect's structure is a minimum from a search about one site. It needn't be the lowest there, nor its charge the stable one. The cell has one defect for about 100 O, and a uniform background cancels any charge. Its O are matched to the perfect film's by the least movement, which also names any vacant site, and a distance from the defect is from the nearest of that site and its H. r²SCAN and LAK are meta-GGAs, and HSE06 is a screened hybrid. A shift is a core electron's binding energy, as XPS sees it, less its element's mean in the perfect cell. An initial-state shift has no hole, and is that of the depth of r²SCAN's 1s level, for the metals too. A shift with the hole comes from the cost in total energy of taking an electron from one atom's O 1s, In 3d, Ga 2p or Zn 2p shell and out of the cell, while the valence electrons relax, without spin, and the atoms and the other core electrons are held. That cost less the 1s level's depth is set against its mean over eight O, or two atoms of that metal, drawn at random from the perfect cell, and the difference is added to the initial-state shift. A defect's cell is aligned with the perfect one on the levels of the half of the atoms that lie furthest from the defect. The atoms described are any hydroxyl's O, the nearest metal to any H on metal and, where electrons are trapped, the nearby metal or pair of metals whose spheres gain most s electrons in r²SCAN. Beside an H, those must also match the metals that hold the electrons in our DFT code. If that leaves no O or no metal, the most changed one is added, which is that within 4 Å whose 1s level the defect moves most, up or down. In, Ga and Zn count as bonded to O within 2.65, 2.35 and 2.5 Å, and to H within 2.45, 2.2 and 2.25, and H to O within 1.3. An initial-state shift can have the wrong sign beside a defect: in our first 450 or so defects, r²SCAN's hole added 0.4 to 1.0 eV at a hydroxyl, and took 0.3 to 1.0 eV from a metal with trapped electrons, 0.2 ± 0.1 from a hydride's metal and 0.1 ± 0.2 from an O beside a vacancy. Beside a charged defect that was alone, with no free carriers, the shifts would be roughly 0.2 eV higher for each positive charge and lower for each negative one, which can be 100% of them, and that isn't added. The few drawn atoms leave the zero of the shifts with a hole unsure by about 0.04 eV, or 8% of a shift of 0.5 eV. In five defects' cells, a cutoff of 600 eV or four k-points moved r²SCAN's shifts by at most 0.01 eV, or 2% of their mean size. Between gases, such shifts were within about 5% of those of PySCF with all electrons, though each metal had only two or three gases. No larger cell was tried, and no second code has repeated a film. Against hydroxyls' measured O 1s shifts in eight crystalline hydroxides and oxyhydroxides, r²SCAN's were 14% (0.16 eV) off on average, mostly too small, which passes our bar of 25%. LAK's and HSE06's were 12% off. In amorphous InGaZnO₄, ZnGa₂O₄ and ZnAl₂O₄, seven separations of O 1s from a metal's line, less the same in that metal's own oxide, were 92% (0.23 eV) off in r²SCAN, which misses that bar, though the sources themselves scatter by 0.1 to 0.3 eV. The shifts of metal–metal bonds in GaSe and InSe had the right sign and were 33% too small, but are too few for a test. No shift at a vacancy or a hydride was checked. Sites with no such form, which can be most of them, give no value. Two sites that lead to one form count once, and a quantity is over those that have it in all its methods. The methods share their atoms, so they can agree on a difference that is only the sample's scatter."], "members": [{"member": "In:Ga:Zn = 1:2:0, cooled at 10 K/ps", "note": "Over 16 values, with a standard error of about 0.07. In 4, the form lies over another that a wider search found at its site. In 8, the form leaves a lasting rearrangement of the film.", "r²SCAN": 0.24, "LAK": 0.24, "HSE06": 0.27}, {"member": "In:Ga:Zn = 1:2:1, cooled at 10 K/ps", "note": "Over 6 values, with a standard error of about 0.21. In 3, the form leaves a lasting rearrangement of the film. In 1, the form lies over another that a wider search found at its site. In 1, the form relaxes to another structure in HSE06.", "r²SCAN": 0.39, "LAK": 0.38, "HSE06": 0.43}], "agreement": {"margin": 0.29, "all methods": {"on_each_member's_sign": {"agree": 1, "disagree": 0, "too_close_to_tell": 1}, "on_each_pair's_order": {"agree": 0, "disagree": 0, "too_close_to_tell": 1}}, "LAK against r²SCAN": {"on_each_member's_sign": {"agree": 1, "disagree": 0, "too_close_to_tell": 1}, "on_each_pair's_order": {"agree": 0, "disagree": 0, "too_close_to_tell": 1}, "mean_difference": -0.005, "mean_absolute_difference_as_percent_of_the_mean_size": 1.6, "mean_absolute_difference_in_changes_between_members_as_percent_of_their_mean_size": null}, "HSE06 against r²SCAN": {"on_each_member's_sign": {"agree": 1, "disagree": 0, "too_close_to_tell": 1}, "on_each_pair's_order": {"agree": 0, "disagree": 0, "too_close_to_tell": 1}, "mean_difference": 0.035, "mean_absolute_difference_as_percent_of_the_mean_size": 11.1, "mean_absolute_difference_in_changes_between_members_as_percent_of_their_mean_size": null}}}, {"quantity": "the mean over a film of the O 1s shift of the most changed O within 4 Å at charge +2, with the hole, in eV", "methods_and_checks": ["Plane-wave PAW DFT in VASP 6.6.1, with the potentials In_d, Ga_d_GW, Zn, O and H, at 450 eV, in a periodic amorphous cell of about 72 metal atoms, made self-consistent at the one k-point (¼, ¼, ¼). Each run begins with a rough one in PBEsol, which in a charged cell gives a BRMIX warning, as it starts from neutral atoms. Every run is a single point at a structure that r²SCAN relaxed in our DFT code, in a cell that a learned potential had quenched. A defect's structure is a minimum from a search about one site. It needn't be the lowest there, nor its charge the stable one. The cell has one defect for about 100 O, and a uniform background cancels any charge. Its O are matched to the perfect film's by the least movement, which also names any vacant site, and a distance from the defect is from the nearest of that site and its H. r²SCAN and LAK are meta-GGAs, and HSE06 is a screened hybrid. A shift is a core electron's binding energy, as XPS sees it, less its element's mean in the perfect cell. An initial-state shift has no hole, and is that of the depth of r²SCAN's 1s level, for the metals too. A shift with the hole comes from the cost in total energy of taking an electron from one atom's O 1s, In 3d, Ga 2p or Zn 2p shell and out of the cell, while the valence electrons relax, without spin, and the atoms and the other core electrons are held. That cost less the 1s level's depth is set against its mean over eight O, or two atoms of that metal, drawn at random from the perfect cell, and the difference is added to the initial-state shift. A defect's cell is aligned with the perfect one on the levels of the half of the atoms that lie furthest from the defect. The atoms described are any hydroxyl's O, the nearest metal to any H on metal and, where electrons are trapped, the nearby metal or pair of metals whose spheres gain most s electrons in r²SCAN. Beside an H, those must also match the metals that hold the electrons in our DFT code. If that leaves no O or no metal, the most changed one is added, which is that within 4 Å whose 1s level the defect moves most, up or down. In, Ga and Zn count as bonded to O within 2.65, 2.35 and 2.5 Å, and to H within 2.45, 2.2 and 2.25, and H to O within 1.3. An initial-state shift can have the wrong sign beside a defect: in our first 450 or so defects, r²SCAN's hole added 0.4 to 1.0 eV at a hydroxyl, and took 0.3 to 1.0 eV from a metal with trapped electrons, 0.2 ± 0.1 from a hydride's metal and 0.1 ± 0.2 from an O beside a vacancy. Beside a charged defect that was alone, with no free carriers, the shifts would be roughly 0.2 eV higher for each positive charge and lower for each negative one, which can be 100% of them, and that isn't added. The few drawn atoms leave the zero of the shifts with a hole unsure by about 0.04 eV, or 8% of a shift of 0.5 eV. In five defects' cells, a cutoff of 600 eV or four k-points moved r²SCAN's shifts by at most 0.01 eV, or 2% of their mean size. Between gases, such shifts were within about 5% of those of PySCF with all electrons, though each metal had only two or three gases. No larger cell was tried, and no second code has repeated a film. Against hydroxyls' measured O 1s shifts in eight crystalline hydroxides and oxyhydroxides, r²SCAN's were 14% (0.16 eV) off on average, mostly too small, which passes our bar of 25%. LAK's and HSE06's were 12% off. In amorphous InGaZnO₄, ZnGa₂O₄ and ZnAl₂O₄, seven separations of O 1s from a metal's line, less the same in that metal's own oxide, were 92% (0.23 eV) off in r²SCAN, which misses that bar, though the sources themselves scatter by 0.1 to 0.3 eV. The shifts of metal–metal bonds in GaSe and InSe had the right sign and were 33% too small, but are too few for a test. No shift at a vacancy or a hydride was checked. Sites with no such form, which can be most of them, give no value. Two sites that lead to one form count once, and a quantity is over those that have it in all its methods. The methods share their atoms, so they can agree on a difference that is only the sample's scatter."], "members": [{"member": "In:Ga:Zn = 1:2:0, cooled at 10 K/ps", "note": "Over 37 values, with a standard error of about 0.07. In 16, the form leaves a lasting rearrangement of the film. In 12, the form lies over another that a wider search found at its site.", "r²SCAN": 0.38, "LAK": 0.39, "HSE06": 0.39}, {"member": "In:Ga:Zn = 1:2:1, cooled at 10 K/ps", "note": "Over 34 values, with a standard error of about 0.07. In 12, the form leaves a lasting rearrangement of the film. In 4, the form lies over another that a wider search found at its site. In 2, the form relaxes to another structure in HSE06.", "r²SCAN": 0.47, "LAK": 0.48, "HSE06": 0.49}], "agreement": {"margin": 0.11, "all methods": {"on_each_member's_sign": {"agree": 2, "disagree": 0}, "on_each_pair's_order": {"agree": 0, "disagree": 0, "too_close_to_tell": 1}}, "LAK against r²SCAN": {"on_each_member's_sign": {"agree": 2, "disagree": 0}, "on_each_pair's_order": {"agree": 0, "disagree": 0, "too_close_to_tell": 1}, "mean_difference": 0.01, "mean_absolute_difference_as_percent_of_the_mean_size": 2.4, "mean_absolute_difference_in_changes_between_members_as_percent_of_their_mean_size": null}, "HSE06 against r²SCAN": {"on_each_member's_sign": {"agree": 2, "disagree": 0}, "on_each_pair's_order": {"agree": 0, "disagree": 0, "too_close_to_tell": 1}, "mean_difference": 0.015, "mean_absolute_difference_as_percent_of_the_mean_size": 3.5, "mean_absolute_difference_in_changes_between_members_as_percent_of_their_mean_size": null}}}, {"quantity": "the mean over a film of the O 1s shift of the most changed O within 4 Å at charge 0, with the hole, in eV", "methods_and_checks": ["Plane-wave PAW DFT in VASP 6.6.1, with the potentials In_d, Ga_d_GW, Zn, O and H, at 450 eV, in a periodic amorphous cell of about 72 metal atoms, made self-consistent at the one k-point (¼, ¼, ¼). Each run begins with a rough one in PBEsol, which in a charged cell gives a BRMIX warning, as it starts from neutral atoms. Every run is a single point at a structure that r²SCAN relaxed in our DFT code, in a cell that a learned potential had quenched. A defect's structure is a minimum from a search about one site. It needn't be the lowest there, nor its charge the stable one. The cell has one defect for about 100 O, and a uniform background cancels any charge. Its O are matched to the perfect film's by the least movement, which also names any vacant site, and a distance from the defect is from the nearest of that site and its H. r²SCAN and LAK are meta-GGAs, and HSE06 is a screened hybrid. A shift is a core electron's binding energy, as XPS sees it, less its element's mean in the perfect cell. An initial-state shift has no hole, and is that of the depth of r²SCAN's 1s level, for the metals too. A shift with the hole comes from the cost in total energy of taking an electron from one atom's O 1s, In 3d, Ga 2p or Zn 2p shell and out of the cell, while the valence electrons relax, without spin, and the atoms and the other core electrons are held. That cost less the 1s level's depth is set against its mean over eight O, or two atoms of that metal, drawn at random from the perfect cell, and the difference is added to the initial-state shift. A defect's cell is aligned with the perfect one on the levels of the half of the atoms that lie furthest from the defect. The atoms described are any hydroxyl's O, the nearest metal to any H on metal and, where electrons are trapped, the nearby metal or pair of metals whose spheres gain most s electrons in r²SCAN. Beside an H, those must also match the metals that hold the electrons in our DFT code. If that leaves no O or no metal, the most changed one is added, which is that within 4 Å whose 1s level the defect moves most, up or down. In, Ga and Zn count as bonded to O within 2.65, 2.35 and 2.5 Å, and to H within 2.45, 2.2 and 2.25, and H to O within 1.3. An initial-state shift can have the wrong sign beside a defect: in our first 450 or so defects, r²SCAN's hole added 0.4 to 1.0 eV at a hydroxyl, and took 0.3 to 1.0 eV from a metal with trapped electrons, 0.2 ± 0.1 from a hydride's metal and 0.1 ± 0.2 from an O beside a vacancy. Beside a charged defect that was alone, with no free carriers, the shifts would be roughly 0.2 eV higher for each positive charge and lower for each negative one, which can be 100% of them, and that isn't added. The few drawn atoms leave the zero of the shifts with a hole unsure by about 0.04 eV, or 8% of a shift of 0.5 eV. In five defects' cells, a cutoff of 600 eV or four k-points moved r²SCAN's shifts by at most 0.01 eV, or 2% of their mean size. Between gases, such shifts were within about 5% of those of PySCF with all electrons, though each metal had only two or three gases. No larger cell was tried, and no second code has repeated a film. Against hydroxyls' measured O 1s shifts in eight crystalline hydroxides and oxyhydroxides, r²SCAN's were 14% (0.16 eV) off on average, mostly too small, which passes our bar of 25%. LAK's and HSE06's were 12% off. In amorphous InGaZnO₄, ZnGa₂O₄ and ZnAl₂O₄, seven separations of O 1s from a metal's line, less the same in that metal's own oxide, were 92% (0.23 eV) off in r²SCAN, which misses that bar, though the sources themselves scatter by 0.1 to 0.3 eV. The shifts of metal–metal bonds in GaSe and InSe had the right sign and were 33% too small, but are too few for a test. No shift at a vacancy or a hydride was checked. Sites with no such form, which can be most of them, give no value. Two sites that lead to one form count once, and a quantity is over those that have it in all its methods. The methods share their atoms, so they can agree on a difference that is only the sample's scatter."], "members": [{"member": "In:Ga:Zn = 1:2:0, cooled at 10 K/ps", "note": "Over 33 values, with a standard error of about 0.08. In 4, the form leaves a lasting rearrangement of the film. In 1, the form is shallow in r²SCAN, and may ionise in a larger cell.", "r²SCAN": -0.13, "LAK": -0.14, "HSE06": -0.14}, {"member": "In:Ga:Zn = 1:2:1, cooled at 10 K/ps", "note": "Over 32 values, with a standard error of about 0.09. In 7, the form leaves a lasting rearrangement of the film.", "r²SCAN": -0.12, "LAK": -0.13, "HSE06": -0.14}], "agreement": {"margin": 0.12, "all methods": {"on_each_member's_sign": {"agree": 1, "disagree": 0, "too_close_to_tell": 1}, "on_each_pair's_order": {"agree": 0, "disagree": 0, "too_close_to_tell": 1}}, "LAK against r²SCAN": {"on_each_member's_sign": {"agree": 1, "disagree": 0, "too_close_to_tell": 1}, "on_each_pair's_order": {"agree": 0, "disagree": 0, "too_close_to_tell": 1}, "mean_difference": -0.01, "mean_absolute_difference_as_percent_of_the_mean_size": 8.0, "mean_absolute_difference_in_changes_between_members_as_percent_of_their_mean_size": null}, "HSE06 against r²SCAN": {"on_each_member's_sign": {"agree": 1, "disagree": 0, "too_close_to_tell": 1}, "on_each_pair's_order": {"agree": 0, "disagree": 0, "too_close_to_tell": 1}, "mean_difference": -0.015, "mean_absolute_difference_as_percent_of_the_mean_size": 12.0, "mean_absolute_difference_in_changes_between_members_as_percent_of_their_mean_size": null}}}, {"quantity": "the mean over a film of the change from the perfect film in the mean initial-state shift of the O within 4 Å of the defect at charge +2, in eV", "methods_and_checks": ["Plane-wave PAW DFT in VASP 6.6.1, with the potentials In_d, Ga_d_GW, Zn, O and H, at 450 eV, in a periodic amorphous cell of about 72 metal atoms, made self-consistent at the one k-point (¼, ¼, ¼). Each run begins with a rough one in PBEsol, which in a charged cell gives a BRMIX warning, as it starts from neutral atoms. Every run is a single point at a structure that r²SCAN relaxed in our DFT code, in a cell that a learned potential had quenched. A defect's structure is a minimum from a search about one site. It needn't be the lowest there, nor its charge the stable one. The cell has one defect for about 100 O, and a uniform background cancels any charge. Its O are matched to the perfect film's by the least movement, which also names any vacant site, and a distance from the defect is from the nearest of that site and its H. r²SCAN and LAK are meta-GGAs, and HSE06 is a screened hybrid. A shift is a core electron's binding energy, as XPS sees it, less its element's mean in the perfect cell. An initial-state shift has no hole, and is that of the depth of r²SCAN's 1s level, for the metals too. A shift with the hole comes from the cost in total energy of taking an electron from one atom's O 1s, In 3d, Ga 2p or Zn 2p shell and out of the cell, while the valence electrons relax, without spin, and the atoms and the other core electrons are held. That cost less the 1s level's depth is set against its mean over eight O, or two atoms of that metal, drawn at random from the perfect cell, and the difference is added to the initial-state shift. A defect's cell is aligned with the perfect one on the levels of the half of the atoms that lie furthest from the defect. The atoms described are any hydroxyl's O, the nearest metal to any H on metal and, where electrons are trapped, the nearby metal or pair of metals whose spheres gain most s electrons in r²SCAN. Beside an H, those must also match the metals that hold the electrons in our DFT code. If that leaves no O or no metal, the most changed one is added, which is that within 4 Å whose 1s level the defect moves most, up or down. In, Ga and Zn count as bonded to O within 2.65, 2.35 and 2.5 Å, and to H within 2.45, 2.2 and 2.25, and H to O within 1.3. An initial-state shift can have the wrong sign beside a defect: in our first 450 or so defects, r²SCAN's hole added 0.4 to 1.0 eV at a hydroxyl, and took 0.3 to 1.0 eV from a metal with trapped electrons, 0.2 ± 0.1 from a hydride's metal and 0.1 ± 0.2 from an O beside a vacancy. Beside a charged defect that was alone, with no free carriers, the shifts would be roughly 0.2 eV higher for each positive charge and lower for each negative one, which can be 100% of them, and that isn't added. The few drawn atoms leave the zero of the shifts with a hole unsure by about 0.04 eV, or 8% of a shift of 0.5 eV. In five defects' cells, a cutoff of 600 eV or four k-points moved r²SCAN's shifts by at most 0.01 eV, or 2% of their mean size. Between gases, such shifts were within about 5% of those of PySCF with all electrons, though each metal had only two or three gases. No larger cell was tried, and no second code has repeated a film. Against hydroxyls' measured O 1s shifts in eight crystalline hydroxides and oxyhydroxides, r²SCAN's were 14% (0.16 eV) off on average, mostly too small, which passes our bar of 25%. LAK's and HSE06's were 12% off. In amorphous InGaZnO₄, ZnGa₂O₄ and ZnAl₂O₄, seven separations of O 1s from a metal's line, less the same in that metal's own oxide, were 92% (0.23 eV) off in r²SCAN, which misses that bar, though the sources themselves scatter by 0.1 to 0.3 eV. The shifts of metal–metal bonds in GaSe and InSe had the right sign and were 33% too small, but are too few for a test. No shift at a vacancy or a hydride was checked. Sites with no such form, which can be most of them, give no value. Two sites that lead to one form count once, and a quantity is over those that have it in all its methods. The methods share their atoms, so they can agree on a difference that is only the sample's scatter."], "members": [{"member": "In:Ga:Zn = 1:2:0, cooled at 10 K/ps", "note": "Over 37 values, with a standard error of about 0.02. In 16, the form leaves a lasting rearrangement of the film. In 12, the form lies over another that a wider search found at its site.", "r²SCAN": 0.18}, {"member": "In:Ga:Zn = 1:2:1, cooled at 10 K/ps", "note": "Over 34 values, with a standard error of about 0.02. In 12, the form leaves a lasting rearrangement of the film. In 4, the form lies over another that a wider search found at its site. In 2, the form relaxes to another structure in HSE06.", "r²SCAN": 0.19}]}, {"quantity": "the mean over a film of the change from the perfect film in the mean initial-state shift of the O within 4 Å of the defect at charge 0, in eV", "methods_and_checks": ["Plane-wave PAW DFT in VASP 6.6.1, with the potentials In_d, Ga_d_GW, Zn, O and H, at 450 eV, in a periodic amorphous cell of about 72 metal atoms, made self-consistent at the one k-point (¼, ¼, ¼). Each run begins with a rough one in PBEsol, which in a charged cell gives a BRMIX warning, as it starts from neutral atoms. Every run is a single point at a structure that r²SCAN relaxed in our DFT code, in a cell that a learned potential had quenched. A defect's structure is a minimum from a search about one site. It needn't be the lowest there, nor its charge the stable one. The cell has one defect for about 100 O, and a uniform background cancels any charge. Its O are matched to the perfect film's by the least movement, which also names any vacant site, and a distance from the defect is from the nearest of that site and its H. r²SCAN and LAK are meta-GGAs, and HSE06 is a screened hybrid. A shift is a core electron's binding energy, as XPS sees it, less its element's mean in the perfect cell. An initial-state shift has no hole, and is that of the depth of r²SCAN's 1s level, for the metals too. A shift with the hole comes from the cost in total energy of taking an electron from one atom's O 1s, In 3d, Ga 2p or Zn 2p shell and out of the cell, while the valence electrons relax, without spin, and the atoms and the other core electrons are held. That cost less the 1s level's depth is set against its mean over eight O, or two atoms of that metal, drawn at random from the perfect cell, and the difference is added to the initial-state shift. A defect's cell is aligned with the perfect one on the levels of the half of the atoms that lie furthest from the defect. The atoms described are any hydroxyl's O, the nearest metal to any H on metal and, where electrons are trapped, the nearby metal or pair of metals whose spheres gain most s electrons in r²SCAN. Beside an H, those must also match the metals that hold the electrons in our DFT code. If that leaves no O or no metal, the most changed one is added, which is that within 4 Å whose 1s level the defect moves most, up or down. In, Ga and Zn count as bonded to O within 2.65, 2.35 and 2.5 Å, and to H within 2.45, 2.2 and 2.25, and H to O within 1.3. An initial-state shift can have the wrong sign beside a defect: in our first 450 or so defects, r²SCAN's hole added 0.4 to 1.0 eV at a hydroxyl, and took 0.3 to 1.0 eV from a metal with trapped electrons, 0.2 ± 0.1 from a hydride's metal and 0.1 ± 0.2 from an O beside a vacancy. Beside a charged defect that was alone, with no free carriers, the shifts would be roughly 0.2 eV higher for each positive charge and lower for each negative one, which can be 100% of them, and that isn't added. The few drawn atoms leave the zero of the shifts with a hole unsure by about 0.04 eV, or 8% of a shift of 0.5 eV. In five defects' cells, a cutoff of 600 eV or four k-points moved r²SCAN's shifts by at most 0.01 eV, or 2% of their mean size. Between gases, such shifts were within about 5% of those of PySCF with all electrons, though each metal had only two or three gases. No larger cell was tried, and no second code has repeated a film. Against hydroxyls' measured O 1s shifts in eight crystalline hydroxides and oxyhydroxides, r²SCAN's were 14% (0.16 eV) off on average, mostly too small, which passes our bar of 25%. LAK's and HSE06's were 12% off. In amorphous InGaZnO₄, ZnGa₂O₄ and ZnAl₂O₄, seven separations of O 1s from a metal's line, less the same in that metal's own oxide, were 92% (0.23 eV) off in r²SCAN, which misses that bar, though the sources themselves scatter by 0.1 to 0.3 eV. The shifts of metal–metal bonds in GaSe and InSe had the right sign and were 33% too small, but are too few for a test. No shift at a vacancy or a hydride was checked. Sites with no such form, which can be most of them, give no value. Two sites that lead to one form count once, and a quantity is over those that have it in all its methods. The methods share their atoms, so they can agree on a difference that is only the sample's scatter."], "members": [{"member": "In:Ga:Zn = 1:2:0, cooled at 10 K/ps", "note": "Over 33 values, with a standard error of about 0.02. In 4, the form leaves a lasting rearrangement of the film. In 1, the form is shallow in r²SCAN, and may ionise in a larger cell.", "r²SCAN": 0.01}, {"member": "In:Ga:Zn = 1:2:1, cooled at 10 K/ps", "note": "Over 32 values, with a standard error of about 0.01. In 7, the form leaves a lasting rearrangement of the film.", "r²SCAN": 0.0}]}, {"quantity": "the mean over a film of the change from the perfect film in the number of the cell's O with an initial-state shift of over +0.8 eV at charge +2", "methods_and_checks": ["Plane-wave PAW DFT in VASP 6.6.1, with the potentials In_d, Ga_d_GW, Zn, O and H, at 450 eV, in a periodic amorphous cell of about 72 metal atoms, made self-consistent at the one k-point (¼, ¼, ¼). Each run begins with a rough one in PBEsol, which in a charged cell gives a BRMIX warning, as it starts from neutral atoms. Every run is a single point at a structure that r²SCAN relaxed in our DFT code, in a cell that a learned potential had quenched. A defect's structure is a minimum from a search about one site. It needn't be the lowest there, nor its charge the stable one. The cell has one defect for about 100 O, and a uniform background cancels any charge. Its O are matched to the perfect film's by the least movement, which also names any vacant site, and a distance from the defect is from the nearest of that site and its H. r²SCAN and LAK are meta-GGAs, and HSE06 is a screened hybrid. A shift is a core electron's binding energy, as XPS sees it, less its element's mean in the perfect cell. An initial-state shift has no hole, and is that of the depth of r²SCAN's 1s level, for the metals too. A shift with the hole comes from the cost in total energy of taking an electron from one atom's O 1s, In 3d, Ga 2p or Zn 2p shell and out of the cell, while the valence electrons relax, without spin, and the atoms and the other core electrons are held. That cost less the 1s level's depth is set against its mean over eight O, or two atoms of that metal, drawn at random from the perfect cell, and the difference is added to the initial-state shift. A defect's cell is aligned with the perfect one on the levels of the half of the atoms that lie furthest from the defect. The atoms described are any hydroxyl's O, the nearest metal to any H on metal and, where electrons are trapped, the nearby metal or pair of metals whose spheres gain most s electrons in r²SCAN. Beside an H, those must also match the metals that hold the electrons in our DFT code. If that leaves no O or no metal, the most changed one is added, which is that within 4 Å whose 1s level the defect moves most, up or down. In, Ga and Zn count as bonded to O within 2.65, 2.35 and 2.5 Å, and to H within 2.45, 2.2 and 2.25, and H to O within 1.3. An initial-state shift can have the wrong sign beside a defect: in our first 450 or so defects, r²SCAN's hole added 0.4 to 1.0 eV at a hydroxyl, and took 0.3 to 1.0 eV from a metal with trapped electrons, 0.2 ± 0.1 from a hydride's metal and 0.1 ± 0.2 from an O beside a vacancy. Beside a charged defect that was alone, with no free carriers, the shifts would be roughly 0.2 eV higher for each positive charge and lower for each negative one, which can be 100% of them, and that isn't added. The few drawn atoms leave the zero of the shifts with a hole unsure by about 0.04 eV, or 8% of a shift of 0.5 eV. In five defects' cells, a cutoff of 600 eV or four k-points moved r²SCAN's shifts by at most 0.01 eV, or 2% of their mean size. Between gases, such shifts were within about 5% of those of PySCF with all electrons, though each metal had only two or three gases. No larger cell was tried, and no second code has repeated a film. Against hydroxyls' measured O 1s shifts in eight crystalline hydroxides and oxyhydroxides, r²SCAN's were 14% (0.16 eV) off on average, mostly too small, which passes our bar of 25%. LAK's and HSE06's were 12% off. In amorphous InGaZnO₄, ZnGa₂O₄ and ZnAl₂O₄, seven separations of O 1s from a metal's line, less the same in that metal's own oxide, were 92% (0.23 eV) off in r²SCAN, which misses that bar, though the sources themselves scatter by 0.1 to 0.3 eV. The shifts of metal–metal bonds in GaSe and InSe had the right sign and were 33% too small, but are too few for a test. No shift at a vacancy or a hydride was checked. Sites with no such form, which can be most of them, give no value. Two sites that lead to one form count once, and a quantity is over those that have it in all its methods. The methods share their atoms, so they can agree on a difference that is only the sample's scatter."], "members": [{"member": "In:Ga:Zn = 1:2:0, cooled at 10 K/ps", "note": "Over 37 values, with a standard error of about 0.26. In 16, the form leaves a lasting rearrangement of the film. In 12, the form lies over another that a wider search found at its site."}, {"member": "In:Ga:Zn = 1:2:1, cooled at 10 K/ps", "note": "Over 34 values, with a standard error of about 0.30. In 12, the form leaves a lasting rearrangement of the film. In 4, the form lies over another that a wider search found at its site. In 2, the form relaxes to another structure in HSE06.", "r²SCAN": 1.88}]}, {"quantity": "the mean over a film of the change from the perfect film in the number of the cell's O with an initial-state shift of over +0.8 eV at charge 0", "methods_and_checks": ["Plane-wave PAW DFT in VASP 6.6.1, with the potentials In_d, Ga_d_GW, Zn, O and H, at 450 eV, in a periodic amorphous cell of about 72 metal atoms, made self-consistent at the one k-point (¼, ¼, ¼). Each run begins with a rough one in PBEsol, which in a charged cell gives a BRMIX warning, as it starts from neutral atoms. Every run is a single point at a structure that r²SCAN relaxed in our DFT code, in a cell that a learned potential had quenched. A defect's structure is a minimum from a search about one site. It needn't be the lowest there, nor its charge the stable one. The cell has one defect for about 100 O, and a uniform background cancels any charge. Its O are matched to the perfect film's by the least movement, which also names any vacant site, and a distance from the defect is from the nearest of that site and its H. r²SCAN and LAK are meta-GGAs, and HSE06 is a screened hybrid. A shift is a core electron's binding energy, as XPS sees it, less its element's mean in the perfect cell. An initial-state shift has no hole, and is that of the depth of r²SCAN's 1s level, for the metals too. A shift with the hole comes from the cost in total energy of taking an electron from one atom's O 1s, In 3d, Ga 2p or Zn 2p shell and out of the cell, while the valence electrons relax, without spin, and the atoms and the other core electrons are held. That cost less the 1s level's depth is set against its mean over eight O, or two atoms of that metal, drawn at random from the perfect cell, and the difference is added to the initial-state shift. A defect's cell is aligned with the perfect one on the levels of the half of the atoms that lie furthest from the defect. The atoms described are any hydroxyl's O, the nearest metal to any H on metal and, where electrons are trapped, the nearby metal or pair of metals whose spheres gain most s electrons in r²SCAN. Beside an H, those must also match the metals that hold the electrons in our DFT code. If that leaves no O or no metal, the most changed one is added, which is that within 4 Å whose 1s level the defect moves most, up or down. In, Ga and Zn count as bonded to O within 2.65, 2.35 and 2.5 Å, and to H within 2.45, 2.2 and 2.25, and H to O within 1.3. An initial-state shift can have the wrong sign beside a defect: in our first 450 or so defects, r²SCAN's hole added 0.4 to 1.0 eV at a hydroxyl, and took 0.3 to 1.0 eV from a metal with trapped electrons, 0.2 ± 0.1 from a hydride's metal and 0.1 ± 0.2 from an O beside a vacancy. Beside a charged defect that was alone, with no free carriers, the shifts would be roughly 0.2 eV higher for each positive charge and lower for each negative one, which can be 100% of them, and that isn't added. The few drawn atoms leave the zero of the shifts with a hole unsure by about 0.04 eV, or 8% of a shift of 0.5 eV. In five defects' cells, a cutoff of 600 eV or four k-points moved r²SCAN's shifts by at most 0.01 eV, or 2% of their mean size. Between gases, such shifts were within about 5% of those of PySCF with all electrons, though each metal had only two or three gases. No larger cell was tried, and no second code has repeated a film. Against hydroxyls' measured O 1s shifts in eight crystalline hydroxides and oxyhydroxides, r²SCAN's were 14% (0.16 eV) off on average, mostly too small, which passes our bar of 25%. LAK's and HSE06's were 12% off. In amorphous InGaZnO₄, ZnGa₂O₄ and ZnAl₂O₄, seven separations of O 1s from a metal's line, less the same in that metal's own oxide, were 92% (0.23 eV) off in r²SCAN, which misses that bar, though the sources themselves scatter by 0.1 to 0.3 eV. The shifts of metal–metal bonds in GaSe and InSe had the right sign and were 33% too small, but are too few for a test. No shift at a vacancy or a hydride was checked. Sites with no such form, which can be most of them, give no value. Two sites that lead to one form count once, and a quantity is over those that have it in all its methods. The methods share their atoms, so they can agree on a difference that is only the sample's scatter."], "members": [{"member": "In:Ga:Zn = 1:2:0, cooled at 10 K/ps", "note": "Over 33 values, with a standard error of about 0.19. In 4, the form leaves a lasting rearrangement of the film. In 1, the form is shallow in r²SCAN, and may ionise in a larger cell.", "r²SCAN": 0.3}, {"member": "In:Ga:Zn = 1:2:1, cooled at 10 K/ps", "note": "Over 32 values, with a standard error of about 0.20. In 7, the form leaves a lasting rearrangement of the film.", "r²SCAN": 0.16}]}]}